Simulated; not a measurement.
{"formula": "Ba3Pt2Zn9", "space_group": "Immm", "property": "optical response and colour of a metal", "method": {"name": "r²SCAN", "program": "dft", "known_error": "In our tests on 21 metals, its reflectance near 633 nm missed the measured one by 4 percentage points in the median, but by 19 to 28 in copper, TiN and AuAl₂, and in an earlier test by 38 in VN."}, "notes": ["The spectrum is that of independent particles, without local fields or spin–orbit coupling. The free electrons' damping isn't calculated, but taken as 0.1 eV. The transitions between bands are smeared by 0.1 eV, and their lifetimes, which would smooth peaks and dips, are left out.", "A reflectance is a flat surface's at normal incidence, and the colour is that of its mirror reflection in daylight. They and ε are means over polarisations. The film is free-standing and has that mean ε, and the sunlight is AM1.5G. The sphere is far smaller than the wavelength, and a value for a range is a mean over photon energy.", "The lowest plasmon is taken as the first energy at which ε₁ rises through zero with an ε₂ under 2, or under 5 if that zero is sharp. The strongest peak of energy loss can lie far higher. Over 8 eV ε₁ often grazes zero, so the plasmon can be many eV wide, and another zero could have counted. Its energy hasn't been tested against measurement."], "structure": {"cell": {"a": 4.453, "b": 11.031, "c": 12.778}, "sites": [["Ba", "2a", 0, 0, 0], ["Ba", "4i", 0, 0, 0.3081], ["Pt", "4h", 0, 0.2564, 0.5], ["Zn", "2d", 0.5, 0, 0.5], ["Zn", "8l", 0, 0.2906, 0.1024], ["Zn", "8l", 0, 0.3005, 0.306]], "relaxed_in": "r²SCAN", "starting_structure": "a calculated one from the Alexandria database"}, "values": {"unscreened_plasma_energy_of_free_electrons_eV": 4.02, "least_unscreened_plasma_energy_over_polarisations_eV": 2.89, "polarisation_of_plasmon_and_onset": "along c", "lowest_plasmon_eV": 9.84, "interband_onset_eV": null, "reflectance_percent": {"450 nm": 48, "550 nm": 50, "633 nm": 58, "650 nm": 58}, "permittivity_at_633_nm": {"ε1": -5.8, "ε2": 13}, "interband_ε2": {"0.5 eV": 75, "0.75 eV": 39, "1 eV": 27, "1.25 eV": 20, "1.5 eV": 15, "2 eV": 12, "3 eV": 9.0, "5 eV": 4.6}, "plasmonic_quality_−ε1/ε2_at_633_nm": 0.45, "colour_CIELAB": {"L*": 77, "a*": 4, "b*": 4, "C*": 6}, "sunlight_absorbed_by_an_opaque_piece_percent": 38, "daylight_through_a_10_nm_film_percent": 36, "width_of_hyperbolic_range_eV": 0.0, "absorption_of_a_small_sphere_in_water_um2_per_um3": {"400 to 700 nm": 24, "700 to 1350 nm": 6.5}, "mean_interband_ε2_from_800_to_2500_nm": 31}, "ground_state": {"method": "r²SCAN", "program": "dft", "energy_above_hull_meV_per_atom": 98, "magnetic_order": "none"}, "notes_on_the_results": {"notes": ["The free electrons' plasma energy is 4.02 eV (4.1 along a, 2.9 along b and 4.8 along c). The plasmon is given for light polarised along c, where the crystal conducts best. With the transitions between bands, the lowest plasmon lies at 9.84 eV, where that polarisation's ε₁ rises through zero and ε₂, with the free electrons' part, is 1.0.", "For light polarised along c, the ε₂ of the transitions between bands is already over 1 at 0.3 eV, the lowest energy that is looked at, so no onset is given. A clear window, in which it stays under 1 just above the plasmon, is looked for only where the plasmon lies under 5 eV.", "At 633 nm, by axis, ε is −5.6 + 19i along a, −2.8 + 9.1i along b and −8.9 + 10i along c. Depending on the polarisation, it reflects 59% along a, 48% along b and 65% along c, a contrast of 17 points.", "The absorption of a small sphere of it in water has no strong, clear peak between 0.5 and 5 eV, but rises to 104 μm² per μm³ by 5 eV. The sphere's plasmon needs ε₁ near −3.5 and a small ε₂.", "From 2.68 eV to 3.93 eV, ε₁ is negative for one polarisation and positive for another. But to count as hyperbolic it has to be larger in size than ε₂ in both, and no such range is 0.05 eV wide. Within that stretch it comes nearest at 3.44 eV, where ε is −4.5 + 6.4i along a, 1.4 + 7.0i along b and −4.7 + 6.9i along c."]}, "run_times": {"this_property": ["r²SCAN single point with independent-particle optics (14 atoms, 192 k-points, 203 bands, k·p interpolation between the k-points): 5.9 min on 4 vCPUs (Intel Xeon)."]}}